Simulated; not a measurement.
{"material": "amorphous SiO₂/largely crystalline HfO₂ with an oxide layer of 50% Dy and 50% Hg", "family": "dipole layers between amorphous silica and largely crystalline hafnia", "design": {"dopant": "Hg", "codopant": "Dy", "share": 50}, "added_cations_1e14_per_cm2": {"Dy": 3.63, "Hg": 3.63}, "method": "Learned potentials made this structure. NEP89 quenched the two films, and PET-MAD relaxed them, and then, with every mass set to 25 u, melted the middle of the stack at 5000 K, held it at 3200 K for 4.5 ps, cooled it to 1400 K in 9 ps and then to 100 K, and relaxed it. r²SCAN in our DFT code at 500 eV (PAW, Γ point, dipole correction) then relaxed it for up to 12 steps, towards 0.12 eV/Å. Atoms tagged 0 stayed where the potentials put them, and those tagged 2 moved as one body. The undoped stacks' and crystalline oxides' values were calculated beforehand in our DFT code, with the same PAW files. A threshold shift is the vacuum step of a blank, which is the same stack with a layer of HfO₂, less this stack's. The learned potential is poor for open 4f shells, so it melted Y in place of Dy, and only the DFT relaxation tells the two apart. There Dy is trivalent, with its 4f electrons held in the core, so their levels are left out of the gap.", "check_against_measurements": "This method missed its check: for six elements, differences between mean shifts were 0.32 V off, where 0.25 was allowed and predicting no change gives 0.44. That supports a large change's direction, and not its size. The other quantities are unchecked. Measured with Dy alone, in other stacks: about −0.25 V from a 1 nm cap, of which an unknown share reached the interface (Van Elshocht et al., Journal of Vacuum Science and Technology B 27, 209, 2009). No measured shift was compared for Hg.", "limits": "There is no silicon channel, gate metal or fixed charge, and the layer was put at the interface by hand. The potentials have no explicit long-range electrostatics. PET-MAD's energies favour large dipoles more than r²SCAN's do, so it probably exaggerates differences between layers. The slab's free faces can set its gap. The melt's height is fixed by an assumed volume for each oxide, which the added thickness mostly repeats.", "note": "This is one small glass. Its step scatters from glass to glass by 0.6 to 1.2 V, depending on the layer, so only the mean of many is a prediction. A state's shares are as our DFT code divides it among the atoms, and another division would give other shares.", "caution": "Some of these results are doubtful; see the notes after them.", "zero_of_the_shifts": "The blank only adds HfO₂ to HfO₂, which should shift nothing, yet its vacuum step lies 0.26 ± 0.05 V from that of the stack with no layer, for an unknown cause. So the zero of these shifts is unsure by about that much, and those from the blank were mostly more negative than the measured ones.", "r2SCAN": {"vacuum_step_hafnia_less_silica_eV": -0.483, "slab_gap_eV": 2.889, "highest_filled_state_shares": {"O": 0.95, "Si": 0.0, "Hf": 0.05, "Dy": 0.0, "Hg": 0.0}, "lowest_empty_state_shares": {"O": 0.54, "Si": 0.02, "Hf": 0.04, "Dy": 0.02, "Hg": 0.38}, "threshold_shift_V": -0.868, "largest_force_left_eV_per_angstrom": 0.118, "dopants": {"Dy": {"effective_coordination_number": 5.28, "oxygen_bond_angstrom": 2.241, "share_of_its_oxygens_on_Si": 0.3, "share_of_its_oxygens_on_Hf": 0.65}, "Hg": {"effective_coordination_number": 2.16, "oxygen_bond_angstrom": 2.045, "share_of_its_oxygens_on_Si": 0.29, "share_of_its_oxygens_on_Hf": 0.43}}, "Si_O_Si_bridges": 44, "oxygens_on_one_Si": 8, "O_O_bonds": 0}, "structure_from_the_learned_potentials": {"cell_angstrom": [10.5, 10.5, 29.0], "elements": "O O O O Si O O Si O Si O Si O O O O O Si Si O O Si Si Si O Si O O O Si O O O Si Si O O O Si O Si O O Si O Si O O Si O O O O O Si O O O O O O Si O Si Si O O O Si O O Si O O Hf O O O O O Hf O Hf Hf O O O Hf Hf O Hf Hf O O Hf Hf O O O O O O O O O Hf O O Hf Hf O O O O O O O Hf O O O Hf Hf Hf O Hf Hf O O O Hf O O O Hf O O O Hf O Hf O Hf O O O O O Dy O O Hg Hg Dy O Dy Hg Hg O O O Dy", "tags": "111010101100111010101010011111110101000001110000000000011001110011110001112212122212112122222111111122121221212212112121112111222212211221112122111111111111111111", "positions_angstrom": [[4.829, 8.248, 14.282], [7.61, 8.238, 9.653], [9.627, 2.442, 11.986], [5.884, 2.443, 5.497], [0.384, 1.58, 11.368], [0.564, 1.267, 5.412], [4.098, 3.45, 15.952], [8.22, 1.629, 8.297], [8.821, 6.032, 9.397], [2.535, 5.5, 10.294], [4.979, 0.571, 7.263], [3.121, 4.092, 7.68], [6.912, 1.851, 11.973], [0.448, 8.578, 10.124], [9.158, 0.172, 14.418], [8.508, 2.124, 5.258], [9.898, 8.52, 12.881], [9.2, 8.319, 5.874], [1.499, 7.934, 9.045], [8.0, 7.351, 5.268], [5.612, 0.874, 9.894], [5.835, 0.018, 8.516], [6.616, 7.65, 10.784], [1.862, 1.843, 8.774], [3.276, 1.653, 5.628], [4.423, 7.853, 8.984], [8.422, 1.867, 9.836], [3.461, 4.922, 9.067], [9.934, 5.615, 11.851], [9.666, 9.12, 14.444], [7.877, 4.108, 11.009], [1.44, 6.338, 9.402], [7.012, 6.582, 7.545], [8.625, 5.531, 10.934], [3.934, 6.487, 6.167], [3.017, 8.432, 9.558], [9.583, 1.3, 7.494], [5.411, 6.386, 5.473], [4.66, 1.943, 6.447], [0.157, 7.94, 5.225], [6.974, 6.236, 5.944], [10.436, 0.088, 11.593], [3.096, 1.905, 9.786], [8.163, 2.551, 11.249], [1.915, 0.639, 7.683], [9.534, 1.0, 5.89], [1.792, 3.168, 7.812], [2.84, 7.321, 5.308], [8.152, 7.243, 8.506], [7.395, 0.229, 8.109], [2.162, 9.77, 5.422], [4.149, 7.168, 7.609], [7.429, 4.682, 5.626], [3.195, 5.057, 6.392], [1.643, 8.293, 5.805], [4.482, 2.798, 11.637], [5.262, 7.017, 10.103], [9.048, 9.944, 5.623], [7.467, 2.858, 7.539], [7.457, 6.503, 11.609], [3.083, 6.43, 11.541], [5.415, 1.418, 11.439], [4.41, 3.12, 7.536], [1.981, 0.748, 6.037], [2.932, 2.705, 11.206], [0.583, 1.845, 9.774], [5.43, 9.028, 8.684], [1.811, 1.907, 12.112], [7.337, 3.072, 5.931], [9.196, 7.953, 7.477], [1.437, 8.235, 7.402], [0.448, 9.072, 11.729], [0.015, 3.25, 15.051], [6.188, 5.577, 14.531], [2.202, 0.497, 23.347], [0.449, 6.896, 23.771], [0.505, 9.03, 15.42], [2.205, 9.744, 21.763], [7.446, 8.385, 20.085], [5.702, 9.751, 21.759], [9.201, 0.498, 23.345], [5.702, 7.224, 21.96], [9.256, 9.556, 19.662], [5.702, 0.501, 23.343], [6.023, 8.456, 18.005], [7.892, 0.784, 16.952], [5.702, 1.974, 21.953], [7.217, 1.82, 18.464], [7.453, 8.338, 22.243], [7.452, 4.455, 23.716], [5.701, 5.75, 23.348], [0.453, 3.083, 22.245], [3.953, 4.454, 23.72], [1.23, 6.094, 18.774], [6.043, 4.304, 15.981], [2.31, 4.536, 19.624], [9.187, 8.391, 18.0], [2.121, 4.118, 11.057], [2.207, 3.323, 17.977], [2.046, 8.452, 17.608], [0.452, 4.453, 23.716], [9.202, 7.219, 21.95], [7.518, 0.331, 19.731], [7.455, 6.898, 23.77], [6.31, 5.726, 17.429], [7.453, 3.088, 22.242], [2.202, 7.216, 21.957], [1.297, 6.045, 15.187], [3.951, 8.336, 22.247], [7.633, 7.055, 18.34], [7.452, 9.705, 23.718], [0.45, 9.703, 23.714], [7.45, 3.246, 20.037], [2.202, 1.966, 21.955], [2.248, 0.797, 18.342], [4.006, 8.654, 20.099], [3.95, 6.896, 23.775], [9.039, 4.453, 19.498], [9.203, 1.969, 21.955], [3.423, 0.66, 16.098], [5.715, 3.127, 17.85], [2.295, 7.722, 19.452], [3.951, 3.087, 22.245], [1.789, 10.242, 16.652], [3.656, 6.033, 19.552], [9.008, 1.73, 15.664], [2.201, 5.747, 23.348], [5.701, 4.502, 21.761], [3.951, 1.646, 23.771], [3.953, 9.705, 23.72], [0.551, 2.033, 18.472], [7.451, 1.648, 23.768], [9.199, 9.747, 21.76], [7.551, 3.129, 15.488], [5.752, 9.65, 19.635], [9.203, 4.496, 21.759], [0.452, 1.644, 23.774], [10.307, 0.664, 19.56], [3.859, 1.987, 17.597], [5.226, 0.757, 18.556], [9.202, 5.749, 23.342], [0.49, 8.416, 20.147], [0.453, 8.333, 22.242], [2.204, 4.495, 21.764], [3.909, 3.318, 20.046], [1.889, 8.911, 12.375], [0.424, 3.539, 20.014], [9.129, 2.882, 18.101], [5.574, 4.765, 19.518], [8.579, 8.039, 15.016], [0.305, 1.151, 16.629], [10.072, 4.506, 13.542], [2.087, 3.616, 15.388], [3.998, 8.888, 12.378], [9.161, 5.725, 17.88], [6.926, 7.353, 13.784], [2.133, 6.315, 13.383], [5.186, 8.477, 16.211], [4.626, 0.347, 12.29], [7.541, 5.813, 19.87], [6.204, 8.591, 11.979], [0.239, 7.051, 16.889]]}, "structure_after_r2SCAN": {"cell_angstrom": [10.5, 10.5, 29.0], "elements": "O O O O Si O O Si O Si O Si O O O O O Si Si O O Si Si Si O Si O O O Si O O O Si Si O O O Si O Si O O Si O Si O O Si O O O O O Si O O O O O O Si O Si Si O O O Si O O Si O O Hf O O O O O Hf O Hf Hf O O O Hf Hf O Hf Hf O O Hf Hf O O O O O O O O O Hf O O Hf Hf O O O O O O O Hf O O O Hf Hf Hf O Hf Hf O O O Hf O O O Hf O O O Hf O Hf O Hf O O O O O Dy O O Hg Hg Dy O Dy Hg Hg O O O Dy", "tags": "111010101100111010101010011111110101000001110000000000011001110011110001112212122212112122222111111122121221212212112121112111222212211221112122111111111111111111", "positions_angstrom": [[4.508, 7.756, 14.112], [7.619, 8.227, 9.667], [9.59, 2.35, 11.974], [5.884, 2.443, 5.497], [0.344, 1.496, 11.347], [0.564, 1.267, 5.412], [4.017, 2.761, 15.631], [8.22, 1.629, 8.297], [8.837, 6.018, 9.368], [2.559, 5.463, 10.288], [4.979, 0.571, 7.263], [3.121, 4.092, 7.68], [6.884, 1.809, 11.974], [0.432, 8.55, 10.02], [9.103, -0.272, 14.222], [8.508, 2.124, 5.258], [9.841, 8.251, 12.633], [9.2, 8.319, 5.874], [1.523, 7.897, 9.022], [8.0, 7.351, 5.268], [5.597, 0.873, 9.887], [5.835, 0.018, 8.516], [6.62, 7.594, 10.771], [1.862, 1.843, 8.774], [3.276, 1.653, 5.628], [4.444, 7.84, 8.981], [8.42, 1.804, 9.836], [3.484, 4.894, 9.066], [9.936, 5.463, 11.805], [9.533, 8.66, 14.226], [7.864, 4.04, 10.929], [1.468, 6.302, 9.389], [7.012, 6.582, 7.545], [8.634, 5.455, 10.886], [3.934, 6.487, 6.167], [3.032, 8.396, 9.566], [9.583, 1.3, 7.494], [5.411, 6.386, 5.473], [4.66, 1.943, 6.447], [0.157, 7.94, 5.225], [6.974, 6.236, 5.944], [10.381, 0.004, 11.534], [3.093, 1.887, 9.784], [8.134, 2.494, 11.239], [1.915, 0.639, 7.683], [9.534, 1.0, 5.89], [1.792, 3.168, 7.812], [2.84, 7.321, 5.308], [8.152, 7.243, 8.506], [7.395, 0.229, 8.109], [2.162, 9.77, 5.422], [4.149, 7.168, 7.609], [7.429, 4.682, 5.626], [3.195, 5.057, 6.392], [1.643, 8.293, 5.805], [4.443, 2.715, 11.686], [5.302, 6.957, 10.031], [9.048, 9.944, 5.623], [7.467, 2.858, 7.539], [7.442, 6.402, 11.545], [3.138, 6.395, 11.505], [5.394, 1.355, 11.453], [4.41, 3.12, 7.536], [1.981, 0.748, 6.037], [2.906, 2.652, 11.222], [0.581, 1.817, 9.766], [5.429, 9.029, 8.687], [1.768, 1.844, 12.094], [7.337, 3.072, 5.931], [9.196, 7.953, 7.477], [1.437, 8.235, 7.402], [0.392, 8.98, 11.632], [-0.048, 2.886, 14.88], [5.96, 5.041, 14.265], [2.152, -0.209, 23.031], [0.4, 6.189, 23.456], [0.357, 8.44, 15.203], [2.156, 9.037, 21.447], [7.381, 7.687, 19.776], [5.653, 9.045, 21.444], [9.151, -0.208, 23.029], [5.653, 6.518, 21.644], [9.197, 8.862, 19.356], [5.652, -0.206, 23.028], [5.968, 7.795, 17.712], [7.772, 0.228, 16.591], [5.652, 1.268, 21.638], [7.121, 1.138, 18.169], [7.404, 7.631, 21.927], [7.403, 3.749, 23.401], [5.652, 5.044, 23.032], [0.404, 2.377, 21.929], [3.904, 3.748, 23.404], [1.18, 5.422, 18.495], [5.929, 3.697, 15.662], [2.268, 3.859, 19.324], [9.091, 7.734, 17.68], [2.137, 4.084, 11.056], [2.176, 2.673, 17.668], [1.979, 7.819, 17.347], [0.403, 3.747, 23.401], [9.153, 6.513, 21.635], [7.467, -0.369, 19.397], [7.406, 6.191, 23.454], [6.224, 5.071, 17.14], [7.403, 2.381, 21.927], [2.153, 6.51, 21.641], [1.326, 5.518, 15.013], [3.901, 7.629, 21.931], [7.562, 6.375, 18.041], [7.403, 8.999, 23.402], [0.401, 8.997, 23.398], [7.412, 2.556, 19.71], [2.153, 1.26, 21.64], [2.205, 0.15, 18.038], [3.962, 7.966, 19.781], [3.9, 6.19, 23.459], [8.986, 3.774, 19.176], [9.154, 1.263, 21.64], [3.397, -0.067, 15.806], [5.648, 2.472, 17.53], [2.247, 7.047, 19.174], [3.902, 2.38, 21.929], [1.718, 9.607, 16.362], [3.618, 5.344, 19.251], [8.963, 1.283, 15.46], [2.152, 5.04, 23.033], [5.652, 3.796, 21.446], [3.902, 0.94, 23.455], [3.904, 8.998, 23.404], [0.518, 1.382, 18.158], [7.402, 0.942, 23.453], [9.15, 9.041, 21.444], [7.516, 2.667, 15.162], [5.7, 8.975, 19.345], [9.154, 3.79, 21.443], [0.402, 0.938, 23.459], [10.24, -0.045, 19.146], [3.815, 1.325, 17.292], [5.172, 0.088, 18.261], [9.152, 5.043, 23.027], [0.419, 7.715, 19.828], [0.404, 7.626, 21.926], [2.155, 3.789, 21.448], [3.856, 2.616, 19.728], [1.824, 8.884, 12.304], [0.37, 2.85, 19.701], [9.094, 2.228, 17.735], [5.52, 4.074, 19.212], [8.406, 7.57, 14.688], [0.314, 0.601, 16.283], [10.035, 4.343, 13.518], [2.028, 2.975, 15.102], [3.915, 8.792, 12.316], [9.11, 5.071, 17.578], [6.64, 6.907, 13.669], [2.238, 6.07, 13.34], [4.967, 7.951, 16.025], [4.632, 0.245, 12.271], [7.492, 5.119, 19.562], [6.133, 8.442, 12.0], [0.188, 6.438, 16.681]]}, "notes_on_the_results": {"known_limit": "Where our DFT code holds a lanthanide's 4f shell in the core, it uses pslibrary's PAW files with an added f projector. That projector was set by agreement with VASP, so a repeat in VASP isn't wholly independent. "}, "run_times": ["melt and quench of 2 cells with the learned potential PET-MAD, 64 runs (162 atoms): 2,277 to 5,205 s each on 4 vCPUs (AMD EPYC, Intel Xeon).", "r²SCAN relaxation in our DFT code, 122 runs (162 atoms): 187 to 1,549 s each on 16 vCPUs (AMD EPYC, Intel Xeon).", "HSE06 single point in our DFT code, 3 runs (162 atoms): 560 to 1,473 s each on 16 vCPUs (AMD EPYC, Intel Xeon)."]}